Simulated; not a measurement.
{"formula": "Mg5Ga4Sn", "space_group": "P4/mmm", "property": "Mössbauer parameters", "of": {"nucleus": "119Sn"}, "method": {"name": "r²SCAN", "program": "dft", "known_error": "In our tests its isomer shifts missed 27 measured ones by 0.12 mm/s on average, and its splittings were typically a quarter off, and too large for tin(II)."}, "notes": ["The parameters are for atoms at rest. Velocities are for the γ ray of 23.87 keV. The splitting has the sign of eQVzz, for the excited level's tabulated quadrupole moment Q of −132 mb (Stone, IAEA, INDC(NDS)-0833, 2021).", "The isomer shift is against CaSnO₃ or SnO₂, from the density at the nucleus by a straight line that is fitted to the measured shifts of 27 sites. How well it ranks similar crystals hasn't been tested.", "Spin–orbit coupling is left out, which can move the gradients at and beside Sn. In our tests it moved some heavy elements' by next to nothing, and Bi's in Bi₂Se₃ by over half."], "caution": "The crystal's structure or ground state is in some doubt; see the notes after the results.", "values": {"sites": {"Sn": {"isomer_shift_mm_per_s": 2.38, "quadrupole_splitting_mm_per_s": 0.62, "Vzz_1e21_V_per_m2": -7.46, "asymmetry": 0, "Vzz_axis": "along c"}}}, "structure": {"cell": {"a": 3.109, "c": 20.208}, "sites": [["Mg", "1a", 0, 0, 0], ["Mg", "2g", 0, 0, 0.1936], ["Mg", "2g", 0, 0, 0.3843], ["Ga", "2h", 0.5, 0.5, 0.0966], ["Ga", "2h", 0.5, 0.5, 0.2902], ["Sn", "1d", 0.5, 0.5, 0.5]], "relaxed_in": "r²SCAN", "starting_structure": "a calculated one from the Alexandria database"}, "ground_state": {"method": "r²SCAN", "program": "dft", "energy_above_hull_meV_per_atom": 84, "magnetic_order": "none"}, "notes_on_the_results": {"notes": ["By Löwdin's projections, Sn's valence shell holds 1.67 s and 3.24 p electrons, of which the p orbital along the axis of Vzz holds 1.31 electrons, and the two across it 0.96 each on average. These counts move charge from anions to cations, so they compare only between sites with like neighbours, and to about 0.03 electron. In our tests such counts followed large changes of a gradient, but not always those of about 10%. In a few test crystals an s electron was worth about +3.6 mm/s of shift, and a p electron −0.4.", "The remaining notes are on the crystal's structure and ground state.", "The crystal's relaxation moved far from the starting structure."]}, "run_times": {"this_property": ["r²SCAN single point with electric field gradients (10 atoms, 2,028 k-points): 14 s on 16 vCPUs (AMD EPYC).", "r²SCAN single point with electric field gradients (10 atoms, 968 k-points): 31 s on 4 vCPUs (AMD EPYC).", "r²SCAN single point (10 atoms, 484 k-points): 25 s on 4 vCPUs (AMD EPYC).", "Together these used 7.5 vCPU-minutes."]}}